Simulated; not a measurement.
{"formula": "Ag2CoMnCl6", "space_group": "R3", "property": "band gap", "method": {"name": "HSE06, without phonons or spin–orbit coupling", "program": "dft", "known_error": "In our tests on 44 magnetic insulators of 3d metals, HSE06 missed the measured gap, mostly an edge of absorption, by 0.7 eV on average, and was usually too wide."}, "notes": ["The least direct gap is taken within one spin.", "HSE06's band edges were sought on its k-mesh, at points where the ground state's bands lie at or near their edges, and where its own levels pointed to a narrower gap. So a place that symmetry doesn't fix is usually taken from those bands, and is only rough.", "Excitations within a partly filled d shell can absorb light far below this gap.", "Coordinates of k are in the reciprocal axes of the conventional cell.", "The remaining notes are on the crystal's structure and ground state.", "r²SCAN+U can choose the wrong magnetic order, or give one to a crystal that really has none."], "structure": {"cell": {"a": 6.637, "c": 17.009}, "sites": [["Ag", "3a", 0, 0, 0], ["Ag", "3a", 0, 0, 0.4966], ["Co", "3a", 0, 0, 0.7212], ["Mn", "3a", 0, 0, 0.2219], ["Cl", "9b", 0.0013, 0.3819, 0.4655], ["Cl", "9b", 0.0536, 0.7083, 0.3016]], "relaxed_in": "r²SCAN+U (U = 2.3 eV on Co and 1.7 eV on Mn)", "starting_structure": "a calculated one from the Alexandria database"}, "values": {"band_gap_eV": 3.68, "gap_type": "indirect, but nearly direct", "valence_top_at": "near k = (0, 0, 0.4)", "conduction_bottom_at": "zone-boundary point k = (0, 0, 1.5)", "least_direct_gap_eV": 3.71, "least_direct_gap_at": "near k = (0, 0, 0.4)", "sizes_of_the_largest_moments_within_atomic_spheres_μB": {"Mn": 4.49, "Co": 2.68}}, "ground_state": {"method": "r²SCAN+U", "program": "dft", "energy_above_hull_meV_per_atom": 33, "band_gap_eV": 2.47, "magnetic_order": "ferrimagnetic"}, "notes_on_the_results": {"notes": ["Both edges belong to the majority spin."]}, "run_times": {"this_property": ["HSE06 single point with band energies (10 atoms, 50 k-points, bands at 4 k-points, spin-polarised): 71 s on 16 vCPUs (Intel Xeon)."]}}